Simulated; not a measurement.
{"formula": "PbO", "space_group": "P4/nmm", "property": "relaxed structure and ground state", "method": {"name": "RPBE", "program": "dft", "in_general": "The crystal is relaxed with density functional theory in a plane-wave PAW code, using RPBE, a GGA functional, with spin. DFT starts from a learned potential's guess (PET-MAD or PET-OMat) where that lies near the starting structure, and from the starting structure too where the guess goes far. A few collinear magnetic orders are tried wherever a moment survives, and the relaxation keeps the starting symmetry unless such an order lowers it. All this is at 0 K, for perfectly ordered crystals, without zero-point energy, spin–orbit coupling, a Hubbard U or long-range dispersion forces.", "caveats": ["Spin–orbit coupling, which is left out, may narrow this gap. In our tests on 186 insulators with lead, pooled over methods from PBE and r²SCAN to hybrids and G₀W₀, it took 0.3 eV off the gap in the median, and up to 1.4."]}, "caution": "Some of these results are doubtful; see the notes after them.", "structure": {"origin_choice": 2, "cell": {"a": 4.113, "c": 7.736}, "sites": [["Pb", "2c", 0.25, 0.25, 0.1539], ["O", "2a", 0.75, 0.25, 0]], "relaxed_in": "RPBE", "starting_structure": "a measured one from the Crystallography Open Database", "before_relaxation": {"space_group": "P4/nmm", "origin_choice": 2, "cell": {"a": 3.974, "c": 5.022}, "sites": [["Pb", "2c", 0.25, 0.25, 0.2356], ["O", "2a", 0.75, 0.25, 0]]}}, "values": {"volume_Å3_per_atom": 32.71, "density_g_per_cm3": 5.66, "formation_energy_eV_per_atom": -1.031, "band_gap_eV": 1.94, "least_direct_gap_eV": 1.94, "magnetic_order": "none"}, "measured": ["The calculation began from the structure of COD 9012701 (Boher et al., Journal of Solid State Chemistry, 1985, doi:10.1016/0022-4596(85)90197-5)."], "notes_on_the_results": {"notes": ["Relaxed PbO: space group P4/nmm, 4 atoms in the primitive cell, 32.71 Å³ per atom, 5.66 g/cm³", "Neighbours: Pb has 4 O at 2.38 Å [PbO₄, all to one side, with angles of 75 and 120°]. O has 4 Pb at 2.38 Å. The shortest Pb–Pb distance is 3.76 Å.", "The strongest bonds, judged by their lengths, form layers, and the shortest contact between those is Pb–Pb at 6.09 Å.", "DFT ends in this structure from a learned potential's guess, which lay near the starting structure.", "Formation energy: −1.031 eV per atom, from fcc Pb (space group Fm-3m) and O₂ molecules.", "Magnetism: no moments survive from a start with parallel spins.", "Band gap (RPBE): 1.94 eV, direct, at Γ. Spin–orbit coupling, which is left out, may narrow this gap. In our tests on 186 insulators with lead, pooled over methods from PBE and r²SCAN to hybrids and G₀W₀, it took 0.3 eV off the gap in the median, and up to 1.4."], "on_the_method": {"caveats": ["Its layers, chains or molecules are all but unbound in this functional, so its volume probably depends on where the relaxation stopped."]}}, "run_times": {"this_calculation": ["RPBE single point (4 atoms, 96 k-points, spin-polarised): 3 s on 4 vCPUs (AMD EPYC).", "RPBE relaxation, 3 runs (4 atoms): from 2 s (64 k-points, 2 steps) to 55 s (96 k-points, 31 steps) on 4 vCPUs, summing to 61 s.", "RPBE single point with band energies, 3 runs (4 atoms, 64 k-points): from 1 s (bands at 12 k-points) to 3 s (bands at 63 k-points) on 4 vCPUs (AMD EPYC), summing to 5 s.", "Together these used 4.6 vCPU-minutes."]}}